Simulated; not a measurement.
{"formula": "Zn5TeSe4", "space_group": "I-4m2", "property": "spin–orbit splittings at the band edges", "method": {"name": "r²SCAN with spin–orbit coupling", "program": "dft", "known_error": "In our tests on 11 semiconductors with no atom heavier than tellurium, r²SCAN's split-off energies were typically 5% under the measured ones (in Carrier and Wei, arXiv:cond-mat/0403409), while its gaps are usually too narrow, and its spin splittings have had only one test against measurement (Sakano et al., arXiv:1205.3005)."}, "notes": ["The bands, and so the gap, were made self-consistent with spin–orbit coupling, with no atom moved.", "The remaining notes are on the crystal's structure and ground state.", "The gap in r²SCAN is typically 20 to 30% too narrow, by our tests.", "With spin–orbit coupling a gap in r²SCAN is usually too narrow, so it needn't be nearer the real one than the gap without."], "structure": {"cell": {"a": 4.077, "c": 28.696}, "sites": [["Zn", "2a", 0, 0, 0], ["Zn", "4e", 0, 0, 0.1937], ["Zn", "4e", 0, 0, 0.4034], ["Te", "2c", 0, 0.5, 0.25], ["Se", "4f", 0, 0.5, 0.0483], ["Se", "4f", 0, 0.5, 0.6451]], "relaxed_in": "r²SCAN", "starting_structure": "a calculated one from the Materials Project"}, "values": {"r²SCAN_gap_without_the_coupling_eV": 1.57, "r²SCAN_gap_with_the_coupling_eV": 1.37, "valence_top_at": "Γ", "conduction_bottom_at": "Γ", "valence_split_off_energy_eV": 0.53, "valence_spin_splitting_meV": 0, "valence_spin_splitting_coefficient_α_eV_Å": "under 0.05", "conduction_spin_splitting_meV": 0, "conduction_spin_splitting_coefficient_α_eV_Å": "under 0.05"}, "ground_state": {"method": "r²SCAN", "program": "dft", "energy_above_hull_meV_per_atom": 15, "magnetic_order": "none"}, "notes_on_the_results": {"notes": ["Without the coupling, the valence edge at Γ has three levels within 199 meV. With it, the second pair of levels there lies 183 meV lower than the first, and the third 646 meV lower. That fits one threefold level which the crystal field has split, with a split-off energy of 529 meV, though the levels' orbitals weren't examined.", "Without the coupling, the conduction edge isn't a threefold level that lies clear of the other bands, so it gets no split-off energy.", "Spins at the valence edge: the band's two branches lie within 1 meV of each other. Near Γ they have no splitting that is linear in k, or one with a coefficient under 0.05 eV Å.", "Spins at the conduction edge: the band's two branches lie within 1 meV of each other. Near Γ they have no splitting that is linear in k, or one with a coefficient under 0.05 eV Å."]}, "run_times": {"this_property": ["r²SCAN+SOC single point with band energies (10 atoms, 49 k-points, with a search for the band edges): 3.8 min on 16 vCPUs (AMD EPYC)."]}}